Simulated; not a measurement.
{"formula": "Fe5Co6Zn", "space_group": "Immm", "property": "magnetic moments under pressure", "method": {"name": "r²SCAN, from cells of slightly less and more volume with the shape and atoms relaxed, at 0 K", "program": "dft", "known_error": "In our tests of r²SCAN on three strongly magnetic metals, the net moment's fall with pressure was within 12% of the measured one in two of them, but three times too small in YFe₂, and in 29 crystals whose d ln m/d ln V was 1 or more, another meta-GGA found no magnetic order in half, and typically differed by a factor of two in the rest."}, "notes": ["The remaining notes are on the crystal's structure and ground state.", "r²SCAN puts the magnetic metals Cr, Fe and Co too low in energy beside many of their compounds, so one that has been made can seem unstable, most of all where that element is among its competing phases.", "r²SCAN can give a metal moments that are too large, or that the real one lacks, and can choose the wrong order."], "structure": {"cell": {"a": 4.003, "b": 5.676, "c": 12.017}, "sites": [["Fe", "2a", 0, 0, 0], ["Fe", "4i", 0, 0, 0.3362], ["Fe", "4j", 0.5, 0, 0.167], ["Co", "4h", 0, 0.2589, 0.5], ["Co", "8l", 0, 0.2453, 0.1701], ["Zn", "2d", 0.5, 0, 0.5]], "relaxed_in": "r²SCAN", "starting_structure": "a calculated one from the Alexandria database"}, "values": {"log_moment_slope_with_log_volume": 0.29, "hydrostatic_bulk_modulus_GPa": 207}, "ground_state": {"method": "r²SCAN", "program": "dft", "energy_above_hull_meV_per_atom": 7, "magnetic_order": "ferromagnetic"}, "notes_on_the_results": {"notes": ["With 2% less and more volume (steps of 0.02 in ln V), and the shape and atoms relaxed, in the same magnetic order, the pressure changes by +4.34 and −3.93 GPa, which is a bulk modulus of 207 GPa. Each 1% of volume changes a by 0.33%, b by 0.34% and c by 0.33%.", "The integral of the spin density's size, which is 2.30 μB per atom, changes by −0.56% when squeezed and by +0.60% when stretched, so d ln m/d ln V is 0.29. The net moment changes by −0.013 and +0.025 μB per formula unit."]}, "run_times": {"this_property": ["r²SCAN relaxation in a fixed cell, 8 runs (12 atoms, 576 k-points, spin-polarised): from 14 s (1 step) to 59 s (3 steps) on 16 vCPUs, summing to 3.6 min."]}}